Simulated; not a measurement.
{"series": "Sb through sheets with one metal vacancy", "what_changes": "the sheet", "about": "These values are gathered from the members' own records, and the series may have further members that aren't given here. A pair of members is compared in the methods that have both. The methods disagree on it if two put it in opposite orders, each by more than any stated margin, and it's otherwise too close to tell if one is within that margin. Signs are counted likewise. A percentage is null where the mean size is within the margin. Agreement between methods doesn't show that they're right.", "quantities": [{"quantity": "the barrier for one neutral atom to pass through, from where it lands on the upper face (0 where it falls into the opening; a low one can hide a deep trap, as it leaves out the energy to get away), in eV", "methods_and_checks": ["Plane-wave PAW DFT in our DFT code, on a neutral, free-standing sheet. r²SCAN+rVV10 (in TaS₂ and NbS₂, rev-vdW-DF2) relaxed the minima and paths, which the learned potential PET-MAD-S 1.6 proposed, and the other functionals are single points at its structures. The barriers are unchecked, as we found no measured one for a metal's passage through a known opening. Against related measurements, mostly on supported sheets or bulk crystals, r²SCAN+rVV10 missed two of our marks. Taking a top under the free atom's energy plus 0.3 eV as passable, it gave 4 of 5 reported outcomes (3 of them inferred with DFT's help), but not the only one that was blocked, Au at bilayer silica. For K on graphene it gave a binding 46% (0.46 eV) stronger, and a height just over 7% lower, than those on graphite, against marks of 25% and 7%. It met our marks on 6 bond lengths in graphene's holes (1.2% off on average; 4 are EXAFS fits of N-doped carbon powders) and on adatoms' sites and magnetism (5 of 6 right, but not Co's site). The search can miss a lower path or minimum. A second one, with other random starts and twice the effort, moved 5 of 58 random cases' barriers by over 0.1 eV: one down by 0.4 eV (53%), and four up by 8 to 14%. Another learned potential led DFT to a barrier over 0.1 eV lower in 2 of 27 (by 4 to 5%), and to such a deeper minimum in 1 of 28 (by 7% of its binding). Cells about twice as large moved 10 barriers by 0.05 eV on average (1.5% of their mean, but 45% of the smallest), and their binding energies by up to 7%, though the cases that depend most on the k-mesh weren't among them. In 4 cases VASP, on the same structures, differed by up to 0.02 eV in the barrier (at most 8%) and up to 0.13 eV in the binding energy (29% of that one)."], "members": [{"member": "monolayer 1H-MoSe₂", "note": "A trap lies on the path, out of which the atom has to climb about 2.5 eV in r²SCAN+rVV10, more than the barrier from above. In r²SCAN+rVV10 the cell's moment is 3 μB at the upper landing and 1 at the top, so the barrier assumes that the spin changes freely on the way. In r²SCAN+rVV10 the opening holds the atom 3.8 eV more tightly than the perfect sheet does, so getting away costs more than passing. The top is a crossing of two electronic states, and not a smooth saddle. Other functionals would put that crossing elsewhere, so their single points there are probably too low.", "r²SCAN+rVV10": 1.15, "HSE06+rVV10": 1.09, "rev-vdW-DF2": 1.06, "RPBE": 1.21}, {"member": "monolayer 1H-MoS₂", "note": "A trap lies on the path, out of which the atom has to climb about 2.6 eV in r²SCAN+rVV10, more than the barrier from above. In r²SCAN+rVV10 the cell's moment is 3 μB at the upper landing and 1 at the top, so the barrier assumes that the spin changes freely on the way. In r²SCAN+rVV10 the opening holds the atom 4.2 eV more tightly than the perfect sheet does, so getting away costs more than passing.", "r²SCAN+rVV10": 1.41, "HSE06+rVV10": 1.32, "rev-vdW-DF2": 1.28, "RPBE": 1.44}, {"member": "monolayer 1H-MoTe₂", "note": "A trap lies on the path, out of which the atom has to climb about 2.1 eV in r²SCAN+rVV10, more than the barrier from above. In r²SCAN+rVV10 the opening holds the atom 2.8 eV more tightly than the perfect sheet does, so getting away costs more than passing.", "r²SCAN+rVV10": 0.97, "HSE06+rVV10": 0.85, "rev-vdW-DF2": 0.95, "RPBE": 1.08}, {"member": "monolayer 1H-TaS₂", "note": "A trap lies on the path, out of which the atom has to climb about 1.2 eV in rev-vdW-DF2, more than the barrier from above. In rev-vdW-DF2 the opening holds the atom 2.1 eV more tightly than the perfect sheet does, so getting away costs more than passing.", "rev-vdW-DF2": 0.97, "r²SCAN+rVV10": 1.13, "RPBE": 1.13}, {"member": "monolayer 1H-WSe₂", "note": "A trap lies on the path, out of which the atom has to climb about 2.6 eV in r²SCAN+rVV10, more than the barrier from above. On the way from below the atom meets a trap, out of which it has to climb about 2.6 eV in r²SCAN+rVV10, more than the barrier from that side. In r²SCAN+rVV10 the cell's moment is 3 μB at the upper landing and 1 at the top, so the barrier assumes that the spin changes freely on the way. In r²SCAN+rVV10 the opening holds the atom 3.4 eV more tightly than the perfect sheet does, so getting away costs more than passing.", "r²SCAN+rVV10": 1.21, "HSE06+rVV10": 1.13, "rev-vdW-DF2": 1.15, "RPBE": 1.3}, {"member": "monolayer 1H-WS₂", "note": "A trap lies on the path, out of which the atom has to climb about 2.6 eV in r²SCAN+rVV10, more than the barrier from above. In r²SCAN+rVV10 the cell's moment is 3 μB at the upper landing and 1 at the top, so the barrier assumes that the spin changes freely on the way. In r²SCAN+rVV10 the opening holds the atom 3.5 eV more tightly than the perfect sheet does, so getting away costs more than passing.", "r²SCAN+rVV10": 1.5, "HSE06+rVV10": 1.4, "rev-vdW-DF2": 1.28, "RPBE": 1.48}, {"member": "monolayer 1T-PtSe₂", "note": "A trap lies on the path, out of which the atom has to climb about 3.6 eV in r²SCAN+rVV10, more than the barrier from above. On the way from below the atom meets a trap, out of which it has to climb about 4.1 eV in r²SCAN+rVV10, more than the barrier from that side. The highest hop stays outside the sheet, on one face, so the crossing itself is easier than the barrier. ", "r²SCAN+rVV10": 0.65, "HSE06+rVV10": 0.73, "rev-vdW-DF2": 0.62, "RPBE": 0.63}], "agreement": {"margin": 0.1, "all methods": {"on_each_member's_sign": {"agree": 7, "disagree": 0}, "on_each_pair's_order": {"agree": 16, "disagree": 0, "too_close_to_tell": 5}}, "rev-vdW-DF2 against r²SCAN+rVV10": {"on_each_member's_sign": {"agree": 7, "disagree": 0}, "on_each_pair's_order": {"agree": 16, "disagree": 0, "too_close_to_tell": 5}, "mean_difference": -0.101, "mean_absolute_difference_as_percent_of_the_mean_size": 8.9, "mean_absolute_difference_in_changes_between_members_as_percent_of_their_mean_size": 26.5}, "RPBE against r²SCAN+rVV10": {"on_each_member's_sign": {"agree": 7, "disagree": 0}, "on_each_pair's_order": {"agree": 16, "disagree": 0, "too_close_to_tell": 5}, "mean_difference": 0.0357, "mean_absolute_difference_as_percent_of_the_mean_size": 4.1, "mean_absolute_difference_in_changes_between_members_as_percent_of_their_mean_size": 19.1}, "HSE06+rVV10 against r²SCAN+rVV10": {"on_each_member's_sign": {"agree": 6, "disagree": 0}, "on_each_pair's_order": {"agree": 13, "disagree": 0, "too_close_to_tell": 2}, "mean_difference": -0.0617, "mean_absolute_difference_as_percent_of_the_mean_size": 7.7, "mean_absolute_difference_in_changes_between_members_as_percent_of_their_mean_size": 20.1}}}, {"quantity": "the atom's binding energy in the deepest minimum that was found at the opening with the sheet's atoms in their places, from the free atom (positive where it binds), in eV", "methods_and_checks": ["Plane-wave PAW DFT in our DFT code, on a neutral, free-standing sheet. r²SCAN+rVV10 (in TaS₂ and NbS₂, rev-vdW-DF2) relaxed the minima and paths, which the learned potential PET-MAD-S 1.6 proposed, and the other functionals are single points at its structures. The barriers are unchecked, as we found no measured one for a metal's passage through a known opening. Against related measurements, mostly on supported sheets or bulk crystals, r²SCAN+rVV10 missed two of our marks. Taking a top under the free atom's energy plus 0.3 eV as passable, it gave 4 of 5 reported outcomes (3 of them inferred with DFT's help), but not the only one that was blocked, Au at bilayer silica. For K on graphene it gave a binding 46% (0.46 eV) stronger, and a height just over 7% lower, than those on graphite, against marks of 25% and 7%. It met our marks on 6 bond lengths in graphene's holes (1.2% off on average; 4 are EXAFS fits of N-doped carbon powders) and on adatoms' sites and magnetism (5 of 6 right, but not Co's site). The search can miss a lower path or minimum. A second one, with other random starts and twice the effort, moved 5 of 58 random cases' barriers by over 0.1 eV: one down by 0.4 eV (53%), and four up by 8 to 14%. Another learned potential led DFT to a barrier over 0.1 eV lower in 2 of 27 (by 4 to 5%), and to such a deeper minimum in 1 of 28 (by 7% of its binding). Cells about twice as large moved 10 barriers by 0.05 eV on average (1.5% of their mean, but 45% of the smallest), and their binding energies by up to 7%, though the cases that depend most on the k-mesh weren't among them. In 4 cases VASP, on the same structures, differed by up to 0.02 eV in the barrier (at most 8%) and up to 0.13 eV in the binding energy (29% of that one)."], "members": [{"member": "monolayer 1H-MoSe₂", "note": "The top is a crossing of two electronic states, and not a smooth saddle. Other functionals would put that crossing elsewhere, so their single points there are probably too low.", "r²SCAN+rVV10": 4.11, "HSE06+rVV10": 4.95, "rev-vdW-DF2": 4.1, "RPBE": 3.09}, {"member": "monolayer 1H-MoS₂", "r²SCAN+rVV10": 4.53, "HSE06+rVV10": 5.62, "rev-vdW-DF2": 4.38, "RPBE": 3.37}, {"member": "monolayer 1H-MoTe₂", "r²SCAN+rVV10": 3.16, "HSE06+rVV10": 3.86, "rev-vdW-DF2": 3.3, "RPBE": 2.37}, {"member": "monolayer 1H-TaS₂", "rev-vdW-DF2": 4.53, "r²SCAN+rVV10": 4.34, "RPBE": 3.66}, {"member": "monolayer 1H-WSe₂", "r²SCAN+rVV10": 3.65, "HSE06+rVV10": 4.5, "rev-vdW-DF2": 3.58, "RPBE": 2.57}, {"member": "monolayer 1H-WS₂", "r²SCAN+rVV10": 3.68, "HSE06+rVV10": 4.58, "rev-vdW-DF2": 3.64, "RPBE": 2.58}, {"member": "monolayer 1T-PtSe₂", "r²SCAN+rVV10": 5.38, "HSE06+rVV10": 5.74, "rev-vdW-DF2": 4.98, "RPBE": 4.1}], "agreement": {"margin": 0.1, "all methods": {"on_each_member's_sign": {"agree": 7, "disagree": 0}, "on_each_pair's_order": {"agree": 19, "disagree": 1, "too_close_to_tell": 1}}, "rev-vdW-DF2 against r²SCAN+rVV10": {"on_each_member's_sign": {"agree": 7, "disagree": 0}, "on_each_pair's_order": {"agree": 19, "disagree": 1, "too_close_to_tell": 1}, "mean_difference": -0.0486, "mean_absolute_difference_as_percent_of_the_mean_size": 3.5, "mean_absolute_difference_in_changes_between_members_as_percent_of_their_mean_size": 26.5}, "RPBE against r²SCAN+rVV10": {"on_each_member's_sign": {"agree": 7, "disagree": 0}, "on_each_pair's_order": {"agree": 19, "disagree": 1, "too_close_to_tell": 1}, "mean_difference": -1.02, "mean_absolute_difference_as_percent_of_the_mean_size": 24.6, "mean_absolute_difference_in_changes_between_members_as_percent_of_their_mean_size": 28.9}, "HSE06+rVV10 against r²SCAN+rVV10": {"on_each_member's_sign": {"agree": 6, "disagree": 0}, "on_each_pair's_order": {"agree": 14, "disagree": 0, "too_close_to_tell": 1}, "mean_difference": 0.79, "mean_absolute_difference_as_percent_of_the_mean_size": 19.3, "mean_absolute_difference_in_changes_between_members_as_percent_of_their_mean_size": 30.1}}}]}